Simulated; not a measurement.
{"property": "how strain changes a hop's barrier", "host": "rock-salt TaC", "formula": "TaC", "defect": "an interstitial H", "symbol": "H_i", "method": "Plane-wave PAW DFT, in a supercell of 128 sites with 4×4×4 k-points, Methfessel–Paxton smearing of 0.2 eV and the defect's own symmetry, at 0 K and without vibrations, dispersion or spin–orbit coupling. The starts are the lowest form and the highest saddle of the lowest path for long-range travel that a search with elastic bands had found in r²SCAN, without strain and with an older build. PBEsol relaxed the atoms to 0.005 eV/Å without strain, and to 0.01 at each strain of the series. The saddle, to twice those forces, came from a minimum-mode search on 2×2×2 k-points that tested its curvature and order once but not its ends, and was mostly followed by relaxations across that mode and our own Newton steps along it. r²SCAN and RPBE each moved the atoms again, without strain. Each method has its own lattice and elastic constants, and its cutoff's middle is 510 eV in PBEsol, 570 eV in r²SCAN and 510 eV in RPBE. Each relaxed cell was searched for lower electronic states of that symmetry. A strained one starts from the unstrained structure and magnetic order, so another form may come lower under strain. Dipoles come from the stress less the perfect supercell's, averaged over the defect's own symmetry.", "known_error": "This kind missed its check against measurements. The main methods missed five measured migration volumes, all small and four of them in metals, by 93% of their mean size on average, and one in its sign. PBEsol came within 15% on average of ten activation volumes of diffusion in Cu, Ag, Au and Al, but those are mostly the vacancy's formation. Five interstitials' anisotropies at rest in bcc metals came within 4% on average, though four were measured only as one range. No compound or saddle's anisotropy was checked. The k-mesh suits the barrier and the migration volume, in which its error mostly cancels, but is coarse for each state's own relaxation volume and dipole. ", "definitions": "Strain and stress are positive in tension. The conventional cell's a lies along x and its b in the plane of x and y, and tensors are listed as xx, yy, zz, yz, xz and xy. The elastic dipole is minus the formation energy's slope in the strain, with the atoms' chemical potentials fixed. The relaxation volume is that energy's slope in the pressure, where 1 Å³ is 6.24 meV/GPa. It's the crystal's change of volume at a fixed number of sites. An atom's listed neighbours are only its nearest, and may leave out bonds that are over about a tenth longer. The barrier is the saddle's energy over the lowest form's, which needn't lie beside it, and leaves out the defect's formation. The migration dipole is the saddle's less the mean over the lowest form's orientations, and a positive migration volume means that pressure raises the barrier. Under biaxial strain the crystal is a film on the named plane with a free face, and under uniaxial stress a bar along the named direction with free sides, both by linear elasticity.", "notes": [], "host_crystal": {"space_group": "Fm-3m", "a_b_c_Å": {"PBEsol": [4.439, 4.439, 4.439], "r²SCAN": [4.462, 4.462, 4.462], "RPBE": [4.495, 4.495, 4.495]}, "volume_per_atom_Å3": {"PBEsol": 10.93, "r²SCAN": 11.1, "RPBE": 11.35}, "bulk_modulus_GPa": {"PBEsol": 342, "r²SCAN": 336, "RPBE": 310}, "elastic_constants_in_PBEsol_GPa": {"C11": 774, "C12": 125, "C44": 185}}, "lowest_form": {"structure_in_PBEsol": {"point_group_within_0.04_Å": "3m", "in_words": "One H lies between the sites, with 1 C at 1.17 Å and 3 Ta at 1.95 Å.", "nearest_atoms_Å": ["H 0.00 0.00 0.00", "C 0.68 -0.68 -0.68", "Ta 0.69 1.69 -0.69", "Ta -1.69 -0.69 -0.69", "Ta 0.69 -0.69 1.69"]}, "Bader_charges_and_volumes_in_PBEsol": "H -0.14 e and 2.4 Å³; the perfect host's C -1.86 e and 10.9 Å³; the perfect host's Ta +1.86 e and 10.9 Å³", "elastic_dipole_eV": {"PBEsol": [6.3, 6.3, 6.3, -1.4, 1.4, 1.4], "r²SCAN": [6.9, 6.9, 6.9, -1.4, 1.4, 1.4], "RPBE": [6.6, 6.6, 6.6, -1.4, 1.4, 1.4]}, "relaxation_volume_Å3": {"PBEsol": 3.0, "r²SCAN": 3.3, "RPBE": 3.4}}, "saddle": {"structure_in_PBEsol": {"point_group_within_0.04_Å": "3m", "in_words": "One H lies between the sites, with 1 C at 1.65 Å and 3 Ta at 1.88 Å.", "nearest_atoms_Å": ["H 0.00 0.00 0.00", "C -0.95 -0.95 -0.95", "Ta -0.92 1.35 -0.92", "Ta -0.92 -0.92 1.35", "Ta 1.35 -0.92 -0.92"]}, "Bader_charges_and_volumes_in_PBEsol": "H -0.24 e and 2.6 Å³", "elastic_dipole_eV": {"PBEsol": [4.8, 4.8, 4.8, -0.3, -0.3, -0.3], "r²SCAN": [5.1, 5.1, 5.1, 0.1, 0.1, 0.1], "RPBE": [4.9, 4.9, 4.9, 0.0, 0.0, 0.0]}, "relaxation_volume_Å3": {"PBEsol": 2.2, "r²SCAN": 2.5, "RPBE": 2.5}}, "hop": {"largest_moves_between_its_ends": "H by (-0.5, -0.5, -0.5) Å", "barrier_eV": {"PBEsol": 0.28, "r²SCAN": 0.37, "RPBE": 0.34}, "migration_dipole_eV": {"PBEsol": [-1.5, -1.5, -1.5, -0.3, -0.3, -0.3], "r²SCAN": [-1.8, -1.8, -1.8, 0.1, 0.1, 0.1], "RPBE": [-1.7, -1.7, -1.7, 0.0, 0.0, 0.0]}, "migration_volume_Å3": {"PBEsol": -0.7, "r²SCAN": -0.9, "RPBE": -0.9}, "slopes_of_the_barrier": {"meV_per_%_of_biaxial_strain": {"(0 0 1)": {"PBEsol": 25, "r²SCAN": 29, "RPBE": 28}}, "meV_per_%_of_strain_under_uniaxial_stress": {"[1 0 0]": {"PBEsol": 11, "r²SCAN": 12, "RPBE": 12}}}, "classical_rates_with_an_assumed_prefactor_of_1e13_per_s": {"at_400_°C": {"log10_of_hops_per_s": {"PBEsol": 10.9, "r²SCAN": 10.2, "RPBE": 10.5}, "factor_at_1_GPa_of_pressure": {"PBEsol": 1.1, "r²SCAN": 1.1, "RPBE": 1.1}, "range_of_the_methods_in_decades": 0.7}}}, "agreement_of_the_methods": "Each of the defect's volumes and slopes has 3 methods. Of the 5 that aren't close to zero, they agree on every sign, and their range is a median 14% of the largest size.", "series_in_PBEsol": {"hydrostatic_pressure": {"volume_change_%": [-1.5, 0.0, 1.5], "pressure_GPa": [5.29, 0.0, -4.95], "lowest_form": {"mean_distance_from_H_to_its_1_nearest_C_Å": [1.172, 1.169, 1.167]}, "saddle": {"mean_distance_from_H_to_its_1_nearest_C_Å": [1.639, 1.647, 1.654]}, "barrier_eV": [0.255, 0.277, 0.3]}, "biaxial_strain_on_(0 0 1)": {"strain_%": [-2.0, -1.0, 0.0, 1.0, 2.0], "stress_GPa": [-19.4, -9.12, 0.0, 8.07, 15.19], "volume_change_per_unit_strain": 1.68, "lowest_form": {"mean_distance_from_H_to_its_1_nearest_C_Å": [1.168, 1.17, 1.169, 1.165, 1.16]}, "saddle": {"mean_distance_from_H_to_its_1_nearest_C_Å": [1.621, 1.638, 1.647, 1.654, 1.664]}, "barrier_eV": [0.256, 0.259, 0.277, 0.309, 0.356]}, "uniaxial_stress_along_[1 0 0]": {"strain_%": [-1.0, 0.0, 1.0], "stress_GPa": [-7.79, 0.0, 7.01], "volume_change_per_unit_strain": 0.72, "lowest_form": {"mean_distance_from_H_to_its_1_nearest_C_Å": [1.169, 1.169, 1.167]}, "saddle": {"mean_distance_from_H_to_its_1_nearest_C_Å": [1.642, 1.647, 1.65]}, "barrier_eV": [0.27, 0.277, 0.293]}}, "run_times": ["PBEsol relaxation and search for lower states of the perfect supercell, in the DFT code (128 atoms): 199 s on 32 vCPUs (Intel Xeon).", "PBEsol relaxation and search for lower states, in the DFT code (129 atoms): 862 s on 32 vCPUs (Intel Xeon).", "PBEsol relaxations and searches for lower states under strain of the perfect supercell, in the DFT code, 3 runs (128 atoms): 380 to 1,568 s each on 32 vCPUs (AMD EPYC, Intel Xeon).", "PBEsol relaxations and searches for lower states under strain, in the DFT code, 3 runs (129 atoms): 1,378 to 3,546 s each on 32 vCPUs (AMD EPYC, Intel Xeon).", "PBEsol relaxations and searches for lower states under strain, in the DFT code, in which at least one calculation stopped for want of memory (129 atoms): 6,052 s on 32 vCPUs (Intel Xeon).", "PBEsol saddle search, in the DFT code (129 atoms): 2,292 s on 32 vCPUs (Intel Xeon).", "PBEsol saddle search and search for lower states, in the DFT code (129 atoms): 1,748 s on 32 vCPUs (Intel Xeon).", "PBEsol saddle searches and searches for lower states under strain, in the DFT code, 3 runs (129 atoms): 1,634 to 3,357 s each on 32 vCPUs (AMD EPYC, Intel Xeon).", "r²SCAN relaxation and search for lower states of the perfect supercell, in the DFT code (128 atoms): 325 s on 32 vCPUs (Intel Xeon).", "r²SCAN relaxation and search for lower states, in the DFT code (129 atoms): 3,045 s on 32 vCPUs (AMD EPYC 9755).", "r²SCAN saddle search and search for lower states, in the DFT code (129 atoms): 3,910 s on 32 vCPUs (AMD EPYC 9755).", "RPBE relaxation and search for lower states of the perfect supercell, in the DFT code (128 atoms): 131 s on 32 vCPUs (AMD EPYC).", "RPBE relaxation and search for lower states, in the DFT code (129 atoms): 2,330 s on 32 vCPUs (Intel Xeon).", "RPBE saddle search and search for lower states, in the DFT code (129 atoms): 1,419 s on 32 vCPUs (AMD EPYC 9755)."]}